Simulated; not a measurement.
{"formula": "Sc4TiCo5", "space_group": "P4/mmm", "property": "plasma frequency and Fermi velocity", "method": {"name": "r²SCAN", "program": "The DFT code and BoltzTraP2 26.3.1", "known_error": "In our tests on 28 metals, its plasma frequencies missed the measured ones by 13% in the median and were mostly too high, most of all in the magnets Fe and FeSn, at 1.7 and 2.6 times the measured."}, "notes": ["BoltzTraP2 interpolated the bands from 144 irreducible k-points. The sums over the Fermi surface are at 300 K, without spin–orbit coupling. The plasma frequency is Drude's, unscreened. All electrons are taken to have one mean free path λ, which isn't calculated. Correlations that make electrons heavier are left out.", "These are the figures of the magnetic order that is given, and can change much with that order.", "The remaining notes are on the crystal's structure and ground state.", "r²SCAN puts the magnetic metals Cr, Fe and Co too low in energy beside many of their compounds, so one that has been made can seem unstable, most of all where that element is among its competing phases.", "r²SCAN can give a metal moments that are too large, or that the real one lacks, and can choose the wrong order."], "structure": {"cell": {"a": 3.098, "c": 15.629}, "sites": [["Sc", "2g", 0, 0, 0.1973], ["Sc", "2g", 0, 0, 0.3989], ["Ti", "1a", 0, 0, 0], ["Co", "1d", 0.5, 0.5, 0.5], ["Co", "2h", 0.5, 0.5, 0.0885], ["Co", "2h", 0.5, 0.5, 0.2961]], "relaxed_in": "r²SCAN", "starting_structure": "a calculated one from the Open Quantum Materials Database"}, "values": {"plasma_frequency_eV": 4.08, "rms_fermi_velocity_1e5_m_per_s": 5.21, "resistivity_times_mean_free_path_1e-16_ohm_m2": 16.3, "lowest_plasma_frequency_eV": 3.51, "highest_plasma_frequency_eV": 4.34, "resistivity_times_mean_free_path_along_best_axis_1e-16_ohm_m2": 14.5, "resistivity_times_mean_free_path_along_worst_axis_1e-16_ohm_m2": 21.6, "spin_polarisation_of_current_percent": 51}, "ground_state": {"method": "r²SCAN", "program": "dft", "energy_above_hull_meV_per_atom": 6, "magnetic_order": "ferrimagnetic"}, "notes_on_the_results": {"notes": ["The plasma frequency is 4.34 eV in the ab plane and 3.51 along c, with a root mean square of 4.08.", "The resistivity times λ is 14.5 × 10⁻¹⁶ Ω m² in the ab plane and 21.6 along c, with a harmonic mean of 16.3.", "The mean plasma frequency is 3.54 eV for the majority spin and 2.03 eV for the minority spin, which add in squares. In these sums the two spins have 0.24 and 0.11 states per eV and atom, with root-mean-square velocities of 5.49 and 4.57 × 10⁵ m/s. With one relaxation time, the current's spin polarisation is 51%, in favour of the majority spin."]}, "run_times": {"this_property": ["r²SCAN single point with band energies, 3 runs (10 atoms, 576 k-points, spin-polarised): from 17 s (bands at 63 k-points) to 32 s (bands at 320 k-points) on 16 vCPUs (AMD EPYC), summing to 73 s.", "BoltzTraP2, band interpolation and Boltzmann transport, 2 runs (10 atoms, 15 bands): 10 s (63 irreducible k-points) and 12 s (144 irreducible k-points) on 4 vCPUs (AMD EPYC).", "Together these used 21 vCPU-minutes."]}}